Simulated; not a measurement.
{"fragment": "BHF", "formula": "BHF", "face": "Ir(211)", "about": "Part of a network of reactions for the thermal atomic layer deposition of Ir on itself. The slab was cut from the crystal at rev-vdW-DF2's lattice (a = 3.859 Å), and is 8.5 Å thick, with its lowest 50% of atoms held. It has (111) terraces three atoms wide, between (100) steps. In rev-vdW-DF2's tests of this slab with Cl, CO and an adatom, a finer k-mesh than the energies' moved an energy of adsorption by up to 0.008 eV (0.4%), a wider cell (where the site was the same) by 0.009 eV (0.5%), and more held layers by 0.02 eV (1.2%), where the percentages are of those energies' mean size.", "method": "Plane-wave PAW DFT. rev-vdW-DF2 made the structures and vibrations, from starts that learned potentials proposed, and r²SCAN+rVV10, optB88-vdW and RPBE are single points on those structures. optB88-vdW is close kin to rev-vdW-DF2, so their agreement shows little, and RPBE has no dispersion, so it binds large fragments too weakly. A star marks what is adsorbed. Each fragment is alone in its cell on a clean face, where a film that grows is crowded and rough. Energies are electronic, with no zero-point energy unless they say so. The slab is Ir72, with its lowest 36 atoms held, in a cell of 1.09 nm² by 25 Å, with a dipole correction. Its k-mesh is 2×2 shifted for structures and 3×3 shifted for energies, which are extrapolated from a Gaussian smearing of 0.2 eV. Each energy had a search for lower electronic states. rev-vdW-DF2's also tested for a magnet, and the other methods have spin only where it found one. Free molecules and solids were relaxed in rev-vdW-DF2 too, in cells and meshes of their own, and each method has one cutoff for them and the slab. Atoms count as bonded within 1.22 times the sum of their covalent radii plus 0.1 Å, and hollows of different stacking aren't told apart. Wavenumbers are with the slab held still, so by the reduced mass the stretch of a bond to one of its atoms is too low, by up to about half where that atom is much the lighter.", "search": "The learned potential PET-MAD relaxed 40 starts, which were made by docking it at random sites. It then tried 16 changes to the lowest. Another learned potential relaxed 96 more starts. DFT relaxed 5 of the proposed structures.", "known_errors": ["Against 9 binding energies of H, O and small molecules on Ru, Rh and Ir, derived from measurements, the mean absolute error was 0.33 eV (29% of the mean size) in rev-vdW-DF2, 0.49 (43%) in r²SCAN+rVV10, 0.33 (29%) in optB88-vdW and 0.29 (25%) in RPBE. In rev-vdW-DF2, all of them were too strong. RPBE's error is mostly that of NH₃ and two alkanes, which it binds too weakly or not at all. In rev-vdW-DF2, 7 differences between them of over 0.2 eV (0.61 on average) were 25% off, and 100% had the right sign. So rev-vdW-DF2 missed our pass mark (0.2 eV and 25%, with differences under 50% off and 85% right in sign). Trends between faces are barely tested. No measured case had a halogen, a precursor or a large ligand, or was on Mo or a compound.", "A random 75 early fragments were searched again, about three times as hard and from another seed. In rev-vdW-DF2 that found a state over 0.1 eV lower (3% of a mean formation energy) in 6 of them, by at most 0.8 eV. The larger ones among them had had about 50 to 65 starts on PET-MAD, where later ones have 112."], "first_starts_that_became_something_else_on_PET-MAD": {"BF* + H*": 32}, "formation_energy_eV": {"reaction": "BH3(g) + HF(g) → BHF* + 1.5 H2(g)", "rev-vdW-DF2": -2.72, "r²SCAN+rVV10": -2.9, "optB88-vdW": -2.7, "RPBE": -2.24, "range": "0.66 eV, 25% of their mean size (0.20 eV without RPBE)", "signs": "agree"}, "in_rev-vdW-DF2": {"bonded": "B to 2 Ir", "bonds_to_the_slab_Å": {"B1–Ir(s)": [2.22, 2.23]}, "own_bonds_Å": {"B1–H2": 1.22, "B1–F3": 1.35}, "bader_charge_e": 0.06, "bader_charges_e": {"B1": 1.41, "H2": -0.54, "F3": -0.81}, "work_function_eV": {"clean": 5.53, "with_it": 5.88}, "d_band_centre_of_the_bonded_atoms_when_clean_eV": -1.9, "largest_move_of_a_slab_atom_Å": 0.04, "wavenumbers_cm-1": "58 61 185 203 416 483 966 1125 2418", "poses_and_their_eV_above_it_on_the_structures_mesh": [["B to 2 Ir", 0.0], ["B to 1 Ir", 0.38]], "structure_Å": "B1 0.00 0.00 1.64; H2 0.77 0.93 1.77; F3 -0.48 -0.59 2.76; Ir(s) -1.51 0.26 0.03; Ir(s) 0.56 -1.43 0.03"}, "doubts": ["Some of these results are doubtful; see the notes after them."], "notes_on_the_results": {"doubts": ["In DFT 2 of its 5 starts didn't stay whole, and the lowest of those became BF* + H*, so this minimum may be a high and short-lived one, whose energy is no guide to how strongly the face binds it."]}, "run_times": ["a search for a fragment's poses with the learned potential PET-MAD (75 atoms): 345 s on 16 vCPUs (Intel Xeon).", "relaxations with a learned potential, and not DFT (75 atoms): 14 s on one shared H100.", "rev-vdW-DF2 relaxation of a slab, 6 runs (72 to 75 atoms): 37 to 430 s each on 16 vCPUs (AMD EPYC, Intel Xeon).", "rev-vdW-DF2 single point on a slab, with a search for lower electronic states, 3 runs (72 to 75 atoms): 23 to 558 s each on 16 vCPUs (AMD EPYC, Intel Xeon).", "r²SCAN+rVV10 single point on a slab, with a search for lower electronic states, 2 runs (72 to 75 atoms): 120 to 619 s each on 16 vCPUs (AMD EPYC, Intel Xeon).", "optB88-vdW single point on a slab, with a search for lower electronic states, 2 runs (72 to 75 atoms): 48 to 126 s each on 16 vCPUs (AMD EPYC, Intel Xeon).", "RPBE single point on a slab, with a search for lower electronic states, 2 runs (72 to 75 atoms): 37 to 56 s each on 16 vCPUs (AMD EPYC).", "rev-vdW-DF2 force constants of an adsorbate by finite differences in the DFT code (75 atoms): 288 s on 16 vCPUs (AMD EPYC)."]}